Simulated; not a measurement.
{"formula": "SrSnGeO5", "space_group": "C2/c", "property": "phonon spectrum", "method": {"name": "harmonic phonons by finite displacements in r²SCAN", "program": "The DFT code for the forces and phonopy 4.13 for the interpolation, with our own scripts for the force constants and sums", "known_error": "In our tests of r²SCAN on insulators without moments, the highest optical frequency at Γ, without any longitudinal shift, was typically 1.3% from the measured one (91 crystals) and the entropy at 298 K 1.2% (62), with nine in ten within about 6 and 4%, but one soft polar mode was 30% too low."}, "notes": ["The force constants are from frozen waves at 6 distinct wavevectors, on a superlattice that is at least 11 Å across.", "The LO–TO splitting is from Born charges and ε∞ found by perturbation theory with r²SCAN.", "The optical frequencies at Γ are without the shift of the longitudinal modes.", "The sums over the modes are given whether or not the crystal survives to each temperature, and leave out anharmonicity and thermal expansion.", "An instability between the calculated wavevectors could be missed, as could a weak one to a uniform strain.", "The Debye temperature is that of a Debye spectrum with the same mean frequency, and can lie far from the usual one, which rests on the sound waves.", "The dispersion's lines are in the reciprocal axes of the conventional cell, and run from Γ up to the wave that doubles the primitive cell. A point with * is interpolated, which is least sure for the lowest branches, and can make a real mode imaginary. At ζ = 0 the longitudinal modes have their shift for that direction.", "Wavevectors q are in the reciprocal axes of the conventional cell. After ≡ comes the shortest equivalent one.", "The values leave out spin–orbit coupling.", "The remaining notes are on the crystal's structure and ground state.", "The gap in r²SCAN is typically 20 to 30% too narrow, by our tests."], "structure": {"cell": {"a": 6.917, "b": 9.322, "c": 7.32, "beta": 113.36}, "sites": [["Sr", "4e", 0, 0.3351, 0.25], ["Sn", "4a", 0, 0, 0], ["Ge", "4e", 0, 0.6856, 0.25], ["O", "4e", 0, 0.0766, 0.25], ["O", "8f", 0.1045, 0.2074, 0.6125], ["O", "8f", 0.1844, 0.4318, 0.9203]], "relaxed_in": "r²SCAN", "starting_structure": "a calculated one from the Alexandria database"}, "values": {"has_imaginary_modes": false, "highest_frequency_cm-1": 844, "optical_frequencies_at_gamma_cm-1": [55, 66, 94, 133, 136, 137, 148, 163, 196, 198, 199, 213, 215, 217, 240, 240, 250, 255, 262, 266, 272, 296, 317, 318, 368, 376, 394, 401, 416, 422, 426, 445, 456, 488, 507, 662, 684, 690, 707, 715, 726, 786, 791, 791, 835], "highest_longitudinal_frequency_at_gamma_cm-1": 840, "frequencies_at_zone_boundary_cm-1": {"q = (1/2, 1/2, 0)": [45, 69, 73, 96, 107, 122, 125, 144, 154, 155, 157, 171, 180, 184, 199, 206, 219, 226, 237, 248, 268, 278, 283, 296, 301, 317, 331, 344, 363, 400, 409, 421, 427, 438, 468, 469, 487, 528, 674, 693, 700, 724, 729, 769, 785, 791, 795, 835], "q = (1/2, 1/2, 1/2)": [48, 71, 97, 98, 108, 120, 127, 137, 146, 156, 170, 175, 186, 202, 210, 211, 216, 229, 233, 245, 247, 268, 282, 300, 301, 318, 326, 329, 375, 395, 409, 411, 425, 437, 467, 477, 503, 503, 689, 693, 704, 709, 736, 739, 776, 782, 824, 844], "q = (1, 0, 0) ≡ (0, 1, 0)": [51, 52, 83, 106, 113, 121, 124, 131, 142, 154, 167, 183, 192, 206, 215, 218, 218, 230, 237, 247, 251, 260, 271, 306, 307, 323, 325, 337, 383, 390, 405, 406, 441, 450, 458, 468, 496, 525, 650, 702, 713, 715, 744, 775, 785, 792, 805, 823], "q = (0, 0, 1/2)": [58, 58, 74, 74, 102, 102, 125, 125, 161, 161, 180, 180, 203, 203, 208, 208, 227, 227, 242, 242, 252, 252, 276, 276, 318, 318, 351, 351, 391, 391, 412, 412, 422, 422, 454, 454, 497, 497, 687, 687, 705, 705, 728, 728, 788, 788, 841, 841], "q = (1, 0, 1/2) ≡ (0, 1, 1/2)": [71, 71, 106, 106, 110, 110, 136, 136, 159, 159, 167, 167, 189, 189, 209, 209, 234, 234, 237, 237, 261, 261, 291, 291, 306, 306, 345, 345, 371, 371, 412, 412, 442, 442, 466, 466, 498, 498, 697, 697, 711, 711, 735, 735, 780, 780, 832, 832]}, "dispersion_cm-1": {"(ζ, 0, 0)": {"ζ = 0": [0, 0, 0, 55, 68, 94, 133, 136, 137, 148, 169, 198, 198, 199, 213, 215, 217, 240, 250, 250, 262, 266, 272, 273, 317, 318, 353, 368, 381, 394, 401, 416, 422, 426, 456, 488, 488, 507, 662, 684, 707, 715, 716, 786, 788, 791, 794, 835], "ζ = 1/2*": [49, 64, 80, 81, 93, 132, 137, 143, 147, 148, 163, 167, 186, 194, 198, 218, 219, 224, 244, 257, 263, 263, 271, 302, 306, 309, 328, 352, 371, 386, 413, 426, 426, 429, 457, 472, 505, 517, 671, 709, 709, 712, 719, 776, 783, 789, 796, 832], "ζ = 1": [51, 52, 83, 106, 113, 121, 124, 131, 142, 154, 167, 183, 192, 206, 215, 218, 218, 230, 237, 247, 251, 260, 271, 306, 307, 323, 325, 337, 383, 390, 405, 406, 441, 450, 458, 468, 496, 525, 650, 702, 713, 715, 744, 775, 785, 792, 805, 823]}, "(0, ζ, 0)": {"ζ = 0": [0, 0, 0, 55, 66, 94, 133, 137, 137, 148, 163, 196, 198, 199, 213, 215, 217, 240, 245, 250, 255, 266, 267, 296, 306, 317, 318, 376, 384, 394, 405, 416, 422, 445, 456, 467, 488, 540, 662, 684, 690, 707, 726, 786, 791, 791, 803, 835], "ζ = 1/2*": [29, 49, 61, 77, 110, 119, 128, 136, 144, 147, 160, 167, 178, 204, 212, 219, 222, 229, 240, 248, 265, 271, 274, 299, 300, 323, 324, 356, 380, 395, 403, 406, 442, 447, 462, 465, 486, 534, 655, 690, 703, 722, 724, 781, 788, 791, 805, 830], "ζ = 1": [51, 52, 83, 106, 113, 121, 124, 131, 142, 154, 167, 183, 192, 206, 215, 218, 218, 230, 237, 247, 251, 260, 271, 306, 307, 323, 325, 337, 383, 390, 405, 406, 441, 450, 458, 468, 496, 525, 650, 702, 713, 715, 744, 775, 785, 792, 805, 823]}, "(0, 0, ζ)": {"ζ = 0": [0, 0, 0, 55, 78, 94, 133, 136, 139, 148, 164, 198, 199, 205, 213, 215, 217, 240, 250, 254, 261, 262, 266, 272, 317, 318, 321, 368, 394, 401, 416, 422, 422, 426, 445, 456, 488, 507, 662, 684, 691, 707, 715, 775, 786, 791, 835, 838], "ζ = 1/4*": [29, 42, 66, 67, 86, 105, 114, 130, 154, 157, 171, 187, 199, 206, 211, 212, 219, 235, 250, 251, 254, 259, 269, 273, 317, 320, 329, 366, 393, 394, 415, 419, 421, 423, 449, 456, 491, 504, 677, 687, 691, 706, 715, 761, 787, 790, 837, 840], "ζ = 1/2": [58, 58, 74, 74, 102, 102, 125, 125, 161, 161, 180, 180, 203, 203, 208, 208, 227, 227, 242, 242, 252, 252, 276, 276, 318, 318, 351, 351, 391, 391, 412, 412, 422, 422, 454, 454, 497, 497, 687, 687, 705, 705, 728, 728, 788, 788, 841, 841]}}, "density_of_states": {"bin_width_cm-1": 50, "percent_of_modes": [1, 7, 10, 10, 12, 9, 8, 5, 8, 6, 2, 0, 0, 4, 7, 6, 4]}, "mean_frequency_cm-1": 363, "mean_frequency_by_element_cm-1": {"Sr": 137, "Sn": 212, "Ge": 301, "O": 451}, "debye_temperature_of_the_mean_frequency_K": 697, "widest_gap_cm-1": 110, "branch_groups": [{"branches": 38, "range_cm-1": [0, 540], "kinetic_energy_percent": {"O": 55, "Sr": 16, "Sn": 15, "Ge": 13}}, {"branches": 10, "range_cm-1": [650, 844], "kinetic_energy_percent": {"O": 90}}], "zero_point_energy_meV_per_atom": 67.6, "vibrational_free_energy_meV_per_atom": {"50 K": 67, "100 K": 66, "200 K": 56, "298 K": 38, "600 K": -50, "1000 K": -223}, "vibrational_entropy_J_per_K_mol_atoms": {"50 K": 1.5, "100 K": 5.4, "200 K": 13.5, "298 K": 20.3, "600 K": 35.2, "1000 K": 47.2}, "isochoric_heat_capacity_J_per_K_mol_atoms": {"50 K": 3.2, "100 K": 8.3, "200 K": 15.2, "298 K": 18.9, "600 K": 23.0, "1000 K": 24.2}, "isochoric_specific_heat_at_298_K_J_per_g_K": 0.421, "mean_on_site_force_constant_N_per_m": {"Sr": 126, "Sn": 436, "Ge": 566, "O": 238}, "rms_displacement_along_one_axis_at_298_K_Å": {"Sr": 0.103, "Sn": 0.063, "Ge": 0.065, "O": 0.088}, "rms_displacement_along_one_axis_at_0_K_Å": {"Sr": 0.044, "Sn": 0.031, "Ge": 0.034, "O": 0.057}, "rms_displacement_by_axis_at_298_K_Å": {"Sr": {"a": 0.106, "b": 0.069, "c": 0.144}, "Sn": {"a": 0.066, "b": 0.063, "c": 0.061}, "Ge": {"a": 0.064, "b": 0.062, "c": 0.07}, "O": {"a": 0.091, "b": 0.082, "c": 0.092}}}, "ground_state": {"method": "r²SCAN", "program": "dft", "energy_above_hull_meV_per_atom": 0, "magnetic_order": "none"}, "notes_on_the_results": {"notes": ["The zone's boundary is listed only where a wave doubles the cell. The softest mode there has 68% of its kinetic energy on Sr and 15% on Sn, and moves the atoms mostly along c. Sr moves furthest."]}, "run_times": {"this_property": ["r²SCAN single point (16 atoms, 96 k-points): 23 s on 4 vCPUs (AMD EPYC).", "r²SCAN single point, 122 runs: from 8 s (16 atoms, 96 k-points) to 24 s (32 atoms, 48 k-points) on 16 vCPUs (AMD EPYC), summing to 35 min.", "r²SCAN DFPT permittivity and Born charges with their ground state (16 atoms, 45 k-points, further k-points of its own for the field's response): 25 s on 16 vCPUs (AMD EPYC).", "phonopy, phonon spectrum and thermal properties from given force constants (16 atoms): 5 s on 4 vCPUs (AMD EPYC).", "phonopy, phonon density of states from given force constants (16 atoms): 3 s on 4 vCPUs (AMD EPYC).", "phonopy, phonon dispersion from given force constants (16 atoms): 2 s on 4 vCPUs (AMD EPYC).", "Together these used 9.6 vCPU-hours."]}}